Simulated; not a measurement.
{"film": "NiSi2", "face": "NiSi₂(111)", "precursor": "Ni(CH2CHCH2)Cp", "co_reactants": ["SiCl4", "H2"], "abbreviations": {"CpH": "cyclopentadiene, C5H6", "Cp": "cyclopentadienyl, C5H5"}, "about": "A calculated cycle of thermal atomic layer deposition (ALD), in growth on one face of the film itself, so it says nothing of nucleation on another material. Its values are calculated, and use a measurement only where they say so. The precursor and the process may never have been tried, and volatility wasn't calculated. * marks an adsorbed species, (g) a gas and (s) a solid. Formulas show which atoms are joined, and no multiple bonds.", "caveat": "In rev-vdW-DF2's tests of this slab with Cl, CO and an adatom, a finer k-mesh than the energies' moved an energy of adsorption by up to 0.02 eV (2.5%), a wider cell (where the site was the same) by 0.009 eV (1.1%), and more held layers by 0.01 eV (1.2%), where the percentages are of those energies' mean size.", "series": ["Thermal ALD on NiSi₂(111) with SiCl4 and then H2, in which the metal's precursor changes", "Thermal ALD on NiSi₂(111) from Ni(CH2CHCH2)Cp, in which the co-reactant changes", "Thermal ALD from Ni(CH2CHCH2)Cp and SiCl4 and then H2, in which the film or its face changes"], "conditions": "Ni(CH2CHCH2)Cp at 10 Pa for 2 s, then SiCl4 at 100 Pa for 10 s, then H2 at 100 Pa for 10 s, each followed by 5 s in vacuum.", "method": {"slab": "The slab was cut from the crystal at rev-vdW-DF2's lattice (a = 5.437 Å), and is 10.9 Å thick, with its lowest 50% of atoms held and Si outermost. In rev-vdW-DF2 it had the lowest surface energy of 18 endings of 9 low-index faces that aren't polar, each in its smallest cell, at chemical potentials midway between those of the film's equilibria with its two neighbouring solids.", "dft": "Plane-wave PAW DFT in our DFT code. Each adsorbed fragment and each step was calculated alone on a slab about 11 to 14 Å wide. Learned potentials proposed poses and paths, and rev-vdW-DF2 gave the structures and the adsorbates' harmonic vibrations. r²SCAN+rVV10, optB88-vdW and RPBE are single points on those. optB88-vdW is close kin to rev-vdW-DF2, so their agreement shows little. RPBE has no dispersion, and can leave a molecule unbound on those structures, which acts as a false barrier to its landing, so its kinetics means little for bulky precursors.", "network": "The steps were listed by rule: the loss of each ligand, the scissions of small fragments, chosen transfers of H and of ligands, and the ways to volatile products. A step outside that list may be faster. A metal complex or silane that any of our cycles doses is taken only in the pose in which it lands, even where a step makes it on the face. Some have a form that is lower by 0.2 to about 2 eV, so such a step can be far too slow. A larger ligand breaks down only by the one or two routes that a rough search with the learned potential PET-MAD found easiest, and takes H in one order. That choice matters: for one Ru precursor, adding other cycles' carbon fragments cut the growth 7 to 600 times, and the precursor's own deposition thousands of times.", "rates": "Harmonic transition-state theory, on the adsorbates' own modes less a saddle's lowest, with those under 50 cm⁻¹ raised to that, and ideal gases with their full entropy. There's no tunnelling, and equivalent paths count once. Diffusion and a molecule's landing in its adsorbed state are assumed to have no barrier. An atom joins or leaves a solid, with no barrier, as a bare adatom. On a flat face a lone one usually lies well above the solid, so the last ligand may leave more easily at a real step or island. A metal atom can also do so with one of the face's O, as at a kink, and in a further run with one halogen. Either can give etching, which may or may not be real. Where DFT's layers of a compound film's own elements, or of Al or Zn, gather into islands, atoms also pass straight between those and the solids, which can speed etching as well as growth, though a step's values are a lone adatom's. Other atoms first have to leave theirs.", "simulation": "Our own mean-field rate equations, with 15 sites a nm² and nothing fitted to measurements, ran from the clean face for up to 100 cycles. Residues can go on building up for thousands, so even a growth that isn't marked as still changing may later fall, or stop. By-products never return, one with a metal, Si or B but no C or H leaves no faster than its vapour pressure in that functional allows (where it isn't also a reactant, and the calculated solids and 100 Pa of O2 can make it up; RPBE's is often many powers of ten above the others', and can give false etching), and the face keeps its structure. In a cycle, residues stay on top and block the face, and a solid that their chemical potentials favour is only noted. The precursor was also run by itself, on the steps that all its cycles on this face share, and once more with its metal's carbides, nitrides, oxides and phosphides free to grow and one atomic layer of the film within reach. Any carbon of its own can also become graphite, with no barrier, in a third such run, and in no other. In those three its own O, and its N except on a nitride, are crowded as its other fragments are. No other solid has a surface of its own, so the model can miss the growth of an oxide that ends a real window. The cycles ended sooner only where they repeated exactly, or were very slow to integrate. Any others are marked as still changing if their deposit varied by over 5% plus 0.005 atoms a nm² in the last 30, unless they swing. A swing's mean can depend on the time steps. The metal and each calculated compound of the film's two elements can grow, with no barrier to nucleation or to mixing, though a bare metal atom reaches a compound only through its pure solid, and one atomic layer of the earlier film can react in each cycle, or in the whole of a reactant's run by itself. Many windows rest on that depth. Si or B that nothing takes up stays adsorbed, so its dose limits itself by assumption. Bare foreign adatoms that are under 1e-20 a site name no solid, unless the face also holds islands of them, or bare carbon chains.", "crowding": "A fragment's binding weakens as in DFT's layers of it, or of one with the same two or more atoms other than H, and steeply beyond the densest, which a small cell can make too sharp for a large ligand. Any other, and NH3, is raised by the layer's spreading pressure times its van der Waals footprint, and if it's volatile by at most its binding. Any attraction in DFT's layers is left out, unless single atoms gather into islands. A gas with a calculated vapour pressure counts as volatile above 1e-4 Pa, a sharp switch that can itself start or stop the growth. Only this cycle's own layers lend their curves, so another cycle on this face may crowd the same fragment differently. A molecule that may lie on top of the layer takes almost no room, so one that evaporates slowly can pile up past a layer. A metal complex's saddle is raised as its reactants are, and any other by the mean of its two sides. There are no hydrogen bonds between unlike species, so NH3 and H2O are hindered too much. In 5678 of our rev-vdW-DF2 calculations of a fragment or a saddle in a layer of another, made after this rule was chosen, the mean rise was 0.52 eV, and 0.80 eV by this rule, whose mean error was 0.50 eV (77% of the rises' mean size). 40% of those layers were of O, CO, Cl or F, and 75% on pure metals. A full layer can jam, since a step's products need their whole size in it, which can give a false lack of growth. Growth can be very sensitive to those sizes: making one residue 7% smaller cut one cycle's a hundredfold, and giving fragments that differ only in H their own sizes, in place of one, moved some onsets by over 200 K, in several functionals alike. The model also assumes that H crowds only H, that bare metal atoms crowd only each other, that a co-reactant's own O, N, halogen, Si, B, Al or Zn species crowd only each other (but for O beside a halide or oxide precursor), and that all the rest crowd each other. In DFT's layers those groups do crowd each other. The assumption stands in for a real layer's defects and for reactions on top of it, so the groups' amounts can add up to more than a real face holds. One further run has a single group. Where a layer was calculated in two cells, and its lone fragment binds more strongly in the wider one than in the narrower, that gain is left out, as is any smaller repulsion."}, "checks_against_measurements": ["This model missed our pass mark against published processes (70% of each outcome right, and temperatures within 50 K, better than guessing their median and 75% in order). So did an earlier version, whose cases guided its changes. It ran at its own doses, on flat faces, and is fitted to no case, but wasn't built blind to any. Growth counted, self-limited or not, at any temperature that the paper tried, unless one foreign solid stayed favoured. The figures are rev-vdW-DF2's. Its new cases are too few for a pass. Of 6 processes that grew the metal, it grew it in 3, but all of those are just old cases with one more dose. In 6 that grew an oxide or a nitride, it grew no metal, but nothing else either. For 7 precursors, its temperatures of decomposition were a mean 219 K from the published ones (42% of the absolute temperature; +162 K with its sign), or 120 K (23%; +40 K) if their carbon can become graphite, against 85 K for guessing their median. Many of the published ones are only upper bounds, and one is disputed. On the old cases, which are no test of the changes, it grew the metal in 19 of the 24 that did (RPBE in 4, and rev-vdW-DF2 in 2 if every adsorbate crowds every other), and wrongly in 3 of the 11 that didn't. It was off by 78 K (16%; +58 K) in 18 lowest reported temperatures of growth, against 47 K for guessing, and by 267 K (50%; +255 K) in 8 of decomposition, or 126 K (24%; +37 K) with graphite, against 86 K. Temperatures outside 50 to 650 °C count as those ends, and without graphite 9 of the 15 precursors didn't decompose below 650 °C. Most of the processes that grew the metal burn the ligands of Ru, Rh or Ir, and none confirms the model's growth from a chloride, or of a silicide or an aluminide.", "Against the tabulated enthalpies of 26 whole reactions of 12 precursors (halides, carbonyls and RuO₄), for each molecule of precursor, the mean absolute error was 1.57 eV (47% of the mean size) in rev-vdW-DF2, 1.59 (47%) in r²SCAN+rVV10, 1.94 (57%) in optB88-vdW and 1.76 (52%) in RPBE. Every one was too far uphill in every method, so the methods' spread doesn't show this error. VASP repeated three of them in all but RPBE, and was a further 0.05 to 0.36 eV uphill (2% to 13% of the error). In rev-vdW-DF2, 93 differences between them of over 0.3 eV (5.1 on average) were 15% off, and 95% had the right sign. So rev-vdW-DF2 missed our pass mark (0.5 eV and 15%). For 3 that burn two precursors' ligands, the mean absolute error was 5.53 eV (8.9% of the mean size) in rev-vdW-DF2, 4.46 (7.1%) in r²SCAN+rVV10, 5.67 (9.1%) in optB88-vdW and 4.88 (7.8%) in RPBE. So rev-vdW-DF2 missed our pass mark (the same).", "Against 15 barriers of small molecules on Ru, Rh, Ir and NiAl, derived from measurements (three are those of functionals that match molecular beams, one of them RPBE), the mean absolute error was 0.41 eV (46% of the mean size) in rev-vdW-DF2, 0.50 (55%) in r²SCAN+rVV10, 0.35 (39%) in optB88-vdW and 0.16 (18%) in RPBE. On average rev-vdW-DF2 put the 7 from the gas 0.56 eV (77%) too low, the 5 splittings on the surface 0.29 eV (31%) too low and the 3 recombinations 0.28 eV (22%) too high. In rev-vdW-DF2, 29 differences between them of over 0.2 eV (0.87 on average) were 58% off, and 86% had the right sign. So rev-vdW-DF2 missed our pass mark (0.2 eV and 25%, with differences under 50% off and 85% right in sign). RPBE met it. Trends between faces are barely tested. No measured case had a halogen, a precursor or a large ligand, or was on Mo or a silicide.", "Against 9 binding energies of H, O and small molecules on Ru, Rh and Ir, derived from measurements, the mean absolute error was 0.33 eV (29% of the mean size) in rev-vdW-DF2, 0.49 (43%) in r²SCAN+rVV10, 0.33 (29%) in optB88-vdW and 0.29 (25%) in RPBE. In rev-vdW-DF2, all of them were too strong. RPBE's error is mostly that of NH₃ and two alkanes, which it binds too weakly or not at all. In rev-vdW-DF2, 7 differences between them of over 0.2 eV (0.61 on average) were 25% off, and 100% had the right sign. So rev-vdW-DF2 missed our pass mark (0.2 eV and 25%, with differences under 50% off and 85% right in sign). Trends between faces are barely tested. No measured case had a halogen, a precursor or a large ligand, or was on Mo or a compound."], "this_network": {"fragments": 86, "steps": {"with a saddle": 121, "with no saddle on their lowest proposed path": 4, "with an estimated top": 3, "dropped, since a fragment of theirs falls apart by itself": 1}, "layers": 15}, "how_steps_are_given": "Each functional's list is the reaction energy and the barrier (electronic, in eV), and log10 of the rate constant per second at 200, 300 and 400 °C. All are for the bare face, and count from reactants that lie apart, so crowding changes them. A rate is the constant times each reactant's coverage, and a landing's is for one site at its dose's pressure. The bonds and the prefactor are rev-vdW-DF2's, and the prefactor goes with the electronic barrier at 300 °C. The lists of fastest steps rank only scissions, chosen transfers and desorption, and not additions or most other reverse steps, which may be faster.", "cycle": {"simulation": "rev-vdW-DF2's at 375 °C", "outcome": "self-limited growth, off the film's composition, with solid C favoured", "its last cycle's balance for each Ni atom, to two figures, without traces but with side reactions, which an endless supply of gas can make huge": "Ni(CH2CHCH2)Cp(g) + 0.39 SiCl4(g) + 1.4 H2(g) → 0.029 Ni31Si12(s) + 0.028 Ni3Si(s) + CpH(g) + 0.59 CH3CHCH2(g) + 0.41 CH2CCH2(g) + 1.5 HCl(g)", "route": "One closed route along that cycle's net flows, for one unit of Ni31Si12. Others run beside it, so its net reaction needn't be the balance.", "net": {"reaction": "31 Ni(CH2CHCH2)Cp(g) + 12 SiCl4(g) + 55 H2(g) → Ni31Si12(s) + 31 CpH(g) + 31 CH3CHCH2(g) + 48 HCl(g)", "electronic energy, and free energy at 200, 300 and 400 °C with each gas at 1 bar, in eV": {"rev-vdW-DF2": [-15.59, -26.61, -29.96, -33.05], "r²SCAN+rVV10": [-12.85, -23.88, -27.22, -30.32], "optB88-vdW": [-13.05, -24.07, -27.42, -30.51], "RPBE": [-20.81, -31.84, -35.18, -38.28]}, "agreement": "The functionals agree on the sign at 300 °C, where they differ by up to 7.96 eV, or 27% of its mean size.", "by_other_methods": {"about": "Enthalpy at 298 K, partly from measurement. The gases and the solid's free atoms are in each method, in Gaussians, with rev-vdW-DF2's vibrations. The atoms condense by their elements' measured enthalpies of sublimation (CRC Handbook, 2000), and a compound forms from its elements in rev-vdW-DF2. It has no spin–orbit coupling, whose lowering of a heavy atom would put deposition further downhill. No rate or simulation uses it. Against the tabulated enthalpies of 12 reductions of gaseous halides and oxides by H₂, the mean absolute error was 0.46 eV (20% of the mean size) in ωB97M-V, 0.55 (23%) in ωB97M(2) and 0.35 (15%) in CCSD(T). So ωB97M-V missed our pass mark (0.5 eV and 15%). On the 26 reactions by which the slabs' methods were checked, the mean absolute error was 0.72 eV (21% of the mean size) in ωB97M-V, 0.85 (25%) in ωB97M(2) and 0.32 (9.4%) in CCSD(T). On the 3 that burn ligands, the mean absolute error was 1.68 eV (2.7% of the mean size) in ωB97M-V, 1.68 (2.7%) in ωB97M(2) and 0.32 (2.1%) in CCSD(T) (on the 1 that gave a value). No scored case had Rh or Ir. The double hybrid ωB97M(2) can break down on Ni and Co complexes: it gives 4.0 eV for Ni(CO)4 → Ni + 4 CO, over twice CCSD(T)'s 1.9. No scored case had Co.", "enthalpy_at_25_°C_eV": {"CCSD(T)": -1.64, "ωB97M-V": -33.13, "ωB97M(2)": 27.95}}}, "doses": [{"dose": "Ni(CH2CHCH2)Cp", "sum": "31 Ni(CH2CHCH2)Cp(g) → 31 Ni(cyclo[CCHCHCHCH])* + 31 CH3CHCH2(g)", "steps": [{"step": "Ni(CH2CHCH2)Cp(g) → Ni(CH2CHCH2)(Cp)*", "times": "31", "rev-vdW-DF2": [-1.72, 0.0, 3.8, 3.8, 3.7], "r²SCAN+rVV10": [-1.94, 0.0, 3.8, 3.8, 3.7], "optB88-vdW": [-1.84, 0.0, 3.8, 3.8, 3.7], "RPBE": [-0.45, 0.0, 2.7, 2.0, 1.6]}, {"step": "Ni(CH2CHCH2)(Cp)* → Ni(Cp)* + CH2CHCH2*", "times": "31", "note": "Its top is the highest of several saddles.", "rev-vdW-DF2": [-1.27, 0.31, 10.8, 11.3, 11.7], "r²SCAN+rVV10": [-1.28, 0.43, 9.5, 10.3, 10.8], "optB88-vdW": [-1.19, 0.25, 11.4, 11.8, 12.2], "RPBE": [-1.08, 0.27, 11.2, 11.7, 12.1], "bonds_at_the_saddle": "Ni–C 2.82 Å", "log10_prefactor": 14.0}, {"step": "Ni(Cp)* → Ni* + (Cp)*", "times": "31", "rev-vdW-DF2": [0.28, 0.51, 7.8, 8.8, 9.4], "r²SCAN+rVV10": [0.31, 0.62, 6.7, 7.8, 8.6], "optB88-vdW": [0.23, 0.49, 8.0, 8.9, 9.5], "RPBE": [0.17, 0.51, 7.9, 8.8, 9.4], "bonds_at_the_saddle": "Ni–C 2.39 Å", "log10_prefactor": 13.2}, {"step": "(Cp)* → cyclo[CCHCHCHCH]* + H*", "times": "31", "rev-vdW-DF2": [0.08, 1.33, -0.6, 1.6, 3.2], "r²SCAN+rVV10": [-0.07, 1.25, 0.2, 2.3, 3.7], "optB88-vdW": [0.13, 1.44, -1.8, 0.6, 2.3], "RPBE": [0.25, 1.5, -2.4, 0.1, 1.9], "bonds_at_the_saddle": "C–H 1.75 Å", "log10_prefactor": 13.3}, {"step": "Ni* + cyclo[CCHCHCHCH]* → Ni(cyclo[CCHCHCHCH])*", "times": "31", "note": "Its lowest proposed path had no saddle. Any further barrier is the height of a pose on that path over the lowest one.", "rev-vdW-DF2": [-0.24, 0.4, 9.3, 10.2, 10.8], "r²SCAN+rVV10": [-0.27, 0.51, 8.2, 9.2, 10.0], "optB88-vdW": [-0.29, 0.37, 9.7, 10.4, 11.0], "RPBE": [-0.32, 0.44, 8.9, 9.9, 10.5], "log10_prefactor": 13.7}, {"step": "CH2CHCH2* + H* → CH3CHCH2*", "times": "31", "rev-vdW-DF2": [-0.15, 0.72, 6.9, 8.2, 9.1], "r²SCAN+rVV10": [-0.06, 0.79, 6.1, 7.6, 8.6], "optB88-vdW": [-0.13, 0.76, 6.4, 7.8, 8.8], "RPBE": [-0.24, 0.59, 8.2, 9.3, 10.0], "bonds_at_the_saddle": "C–H 1.38 Å", "log10_prefactor": 14.5}, {"step": "CH3CHCH2* → CH3CHCH2(g)", "times": "31", "rev-vdW-DF2": [1.07, 1.07, 7.2, 9.0, 10.3], "r²SCAN+rVV10": [1.23, 1.23, 5.4, 7.6, 9.1], "optB88-vdW": [1.1, 1.1, 6.8, 8.7, 10.1], "RPBE": [0.33, 0.33, 13.0, 13.1, 13.1], "log10_prefactor": 18.4}]}, {"dose": "SiCl4", "sum": "31 Ni* + 12 SiCl4(g) → Ni31Si12(s) + 48 Cl*", "steps": [{"step": "SiCl4(g) → SiCl4*", "times": "12", "rev-vdW-DF2": [-0.4, 0.0, 4.8, 4.8, 4.7], "r²SCAN+rVV10": [-0.42, 0.0, 4.8, 4.8, 4.7], "optB88-vdW": [-0.52, 0.0, 4.8, 4.8, 4.7], "RPBE": [0.23, 0.23, -1.0, -0.3, 0.2]}, {"step": "SiCl4* → SiCl3* + Cl*", "times": "12", "rev-vdW-DF2": [-1.06, 0.61, 5.9, 7.0, 7.8], "r²SCAN+rVV10": [-1.16, 0.79, 4.0, 5.4, 6.4], "optB88-vdW": [-1.07, 0.62, 5.8, 7.0, 7.8], "RPBE": [-0.8, 1.05, 1.3, 3.2, 4.5], "bonds_at_the_saddle": "Si–Cl 2.27 Å", "log10_prefactor": 12.4}, {"step": "SiCl3* → SiCl2* + Cl*", "times": "12", "rev-vdW-DF2": [0.07, 0.85, 3.6, 5.1, 6.2], "r²SCAN+rVV10": [0.15, 1.01, 1.8, 3.7, 5.0], "optB88-vdW": [0.09, 0.93, 2.7, 4.4, 5.6], "RPBE": [0.03, 1.05, 1.4, 3.3, 4.7], "bonds_at_the_saddle": "Si–Cl 2.32 Å", "log10_prefactor": 12.6}, {"step": "SiCl2* → SiCl* + Cl*", "times": "12", "rev-vdW-DF2": [-0.21, 0.19, 10.7, 11.0, 11.2], "r²SCAN+rVV10": [-0.26, 0.22, 10.4, 10.8, 11.0], "optB88-vdW": [-0.19, 0.22, 10.3, 10.7, 11.0], "RPBE": [-0.19, 0.22, 10.3, 10.7, 11.0], "bonds_at_the_saddle": "Si–Cl 2.41 Å", "log10_prefactor": 12.7}, {"step": "SiCl* → Cl* + Si*", "times": "12", "rev-vdW-DF2": [-0.56, 0.34, 9.0, 9.7, 10.1], "r²SCAN+rVV10": [-0.58, 0.38, 8.5, 9.2, 9.7], "optB88-vdW": [-0.59, 0.35, 8.9, 9.5, 10.0], "RPBE": [-0.55, 0.43, 8.1, 8.9, 9.4], "bonds_at_the_saddle": "Si–Cl 3.57 Å", "log10_prefactor": 12.6}, {"step": "Ni* → Ni(s)", "times": "31", "reaction_energy_eV": {"rev-vdW-DF2": 0.28, "r²SCAN+rVV10": 0.28, "optB88-vdW": 0.23, "RPBE": 0.4}}, {"step": "Ni(s) + Si* → NiSi(s)", "times": "31", "reaction_energy_eV": {"rev-vdW-DF2": -1.08, "r²SCAN+rVV10": -1.17, "optB88-vdW": -0.95, "RPBE": -0.95}}, {"step": "31/19 NiSi(s) → 1/19 Ni31Si12(s) + Si*", "times": "19", "reaction_energy_eV": {"rev-vdW-DF2": 0.63, "r²SCAN+rVV10": 0.71, "optB88-vdW": 0.53, "RPBE": 0.49}}]}, {"dose": "H2", "sum": "31 Ni(cyclo[CCHCHCHCH])* + 55 H2(g) + 48 Cl* → 31 Ni* + 31 CpH(g) + 48 HCl(g)", "steps": [{"step": "Ni(cyclo[CCHCHCHCH])* → Ni* + cyclo[CCHCHCHCH]*", "times": "31", "note": "Its lowest proposed path had no saddle. Any further barrier is the height of a pose on that path over the lowest one.", "rev-vdW-DF2": [0.24, 0.64, 6.8, 8.0, 8.9], "r²SCAN+rVV10": [0.27, 0.77, 5.4, 6.9, 7.9], "optB88-vdW": [0.29, 0.66, 6.6, 7.9, 8.8], "RPBE": [0.32, 0.76, 5.5, 7.0, 8.0], "log10_prefactor": 13.6}, {"step": "H2(g) → H2*", "times": "55", "rev-vdW-DF2": [-0.05, 0.0, 5.8, 5.7, 5.7], "r²SCAN+rVV10": [-0.04, 0.0, 5.8, 5.7, 5.7], "optB88-vdW": [-0.06, 0.0, 5.8, 5.7, 5.7], "RPBE": [0.02, 0.02, 5.8, 5.7, 5.7]}, {"step": "H2* → 2 H*", "times": "55", "rev-vdW-DF2": [-0.52, 0.8, 1.8, 3.0, 3.9], "r²SCAN+rVV10": [-0.79, 0.79, 1.9, 3.2, 4.0], "optB88-vdW": [-0.54, 0.83, 1.5, 2.8, 3.7], "RPBE": [-0.45, 0.91, 0.6, 2.1, 3.1], "bonds_at_the_saddle": "H–H 1.08 Å", "log10_prefactor": 10.1}, {"step": "cyclo[CCHCHCHCH]* + H* → (Cp)*", "times": "31", "rev-vdW-DF2": [-0.08, 1.25, 0.3, 2.6, 4.2], "r²SCAN+rVV10": [0.07, 1.33, -0.5, 1.9, 3.6], "optB88-vdW": [-0.13, 1.31, -0.4, 2.0, 3.7], "RPBE": [-0.25, 1.25, 0.3, 2.5, 4.2], "bonds_at_the_saddle": "C–H 1.75 Å", "log10_prefactor": 13.6}, {"step": "(Cp)* + H* → CpH*", "times": "31", "rev-vdW-DF2": [-0.36, 0.89, 3.7, 5.2, 6.3], "r²SCAN+rVV10": [-0.34, 0.99, 2.6, 4.3, 5.6], "optB88-vdW": [-0.31, 0.96, 2.9, 4.6, 5.8], "RPBE": [-0.25, 0.92, 3.3, 4.9, 6.1], "bonds_at_the_saddle": "C–H 1.33 Å", "log10_prefactor": 13.0}, {"step": "CpH* → CpH(g)", "times": "31", "rev-vdW-DF2": [1.46, 1.46, 3.5, 6.1, 7.8], "r²SCAN+rVV10": [1.65, 1.65, 1.5, 4.4, 6.4], "optB88-vdW": [1.48, 1.48, 3.3, 5.9, 7.7], "RPBE": [0.45, 0.45, 13.0, 13.1, 13.1], "log10_prefactor": 18.9}, {"step": "Cl* + H* → HCl*", "times": "48", "rev-vdW-DF2": [1.38, 1.63, -3.2, -0.4, 1.7], "r²SCAN+rVV10": [1.62, 1.89, -6.0, -2.6, -0.3], "optB88-vdW": [1.44, 1.69, -3.9, -0.9, 1.2], "RPBE": [1.24, 1.66, -3.6, -0.6, 1.4], "bonds_at_the_saddle": "Cl–H 1.53 Å", "log10_prefactor": 14.0}, {"step": "HCl* → HCl(g)", "times": "48", "rev-vdW-DF2": [0.2, 0.2, 12.0, 12.2, 12.3], "r²SCAN+rVV10": [0.2, 0.2, 12.0, 12.2, 12.3], "optB88-vdW": [0.23, 0.23, 11.7, 11.9, 12.1], "RPBE": [-0.01, 0.0, 13.0, 13.1, 13.1], "log10_prefactor": 13.9}]}]}, "competing_reactions": {"fastest_steps_of_each_reactant_and_ligand": {"Ni(CH2CHCH2)(Cp)*": [{"step": "Ni(CH2CHCH2)(Cp)* → Ni(Cp)* + CH2CHCH2*", "values": "as above"}, {"step": "Ni(CH2CHCH2)(Cp)* → Ni(CH2CHCH2)* + (Cp)*", "note": "Its top is the highest of several saddles.", "rev-vdW-DF2": [-1.26, 0.43, 8.6, 9.4, 10.0], "r²SCAN+rVV10": [-1.28, 0.59, 7.0, 8.1, 8.8], "optB88-vdW": [-1.2, 0.4, 9.0, 9.7, 10.2], "RPBE": [-1.2, 0.46, 8.3, 9.2, 9.8], "bonds_at_the_saddle": "Ni–C 2.10 Å", "log10_prefactor": 13.2}, {"step": "Ni(CH2CHCH2)(Cp)* → Ni(cyclo[CCHCHCHCH])(CH2CHCH2)* + H*", "note": "Its top is the highest of several saddles.", "rev-vdW-DF2": [-0.63, 0.99, 5.2, 6.7, 7.8], "r²SCAN+rVV10": [-0.89, 1.1, 3.9, 5.7, 6.9], "optB88-vdW": [-0.61, 1.02, 4.8, 6.4, 7.5], "RPBE": [-0.27, 1.18, 3.1, 5.0, 6.3], "bonds_at_the_saddle": "C–H 1.65 Å", "log10_prefactor": 15.4}, {"step": "Ni(CH2CHCH2)(Cp)* → Ni(CH2CHCH2)Cp(g)", "rev-vdW-DF2": [1.72, 1.72, 0.6, 3.6, 5.7], "r²SCAN+rVV10": [1.94, 1.94, -1.7, 1.7, 4.1], "optB88-vdW": [1.84, 1.84, -0.7, 2.6, 4.8], "RPBE": [0.45, 0.45, 13.0, 13.1, 13.1], "log10_prefactor": 18.7}], "SiCl4*": [{"step": "SiCl4* → SiCl4(g)", "rev-vdW-DF2": [0.4, 0.4, 12.0, 12.6, 12.9], "r²SCAN+rVV10": [0.42, 0.42, 11.8, 12.4, 12.8], "optB88-vdW": [0.52, 0.52, 10.8, 11.6, 12.1], "RPBE": [-0.23, 0.0, 13.0, 13.1, 13.1], "log10_prefactor": 16.1}, {"step": "SiCl4* → SiCl3* + Cl*", "values": "as above"}], "H2*": [{"step": "H2* → H2(g)", "rev-vdW-DF2": [0.05, 0.05, 11.3, 11.2, 11.1], "r²SCAN+rVV10": [0.04, 0.04, 11.4, 11.3, 11.2], "optB88-vdW": [0.06, 0.06, 11.1, 11.1, 11.0], "RPBE": [-0.02, 0.0, 12.0, 11.8, 11.6], "log10_prefactor": 11.6}, {"step": "H2* → 2 H*", "values": "as above"}], "CH2CHCH2*": [{"step": "CH2CHCH2* → CH2CCH2* + H*", "rev-vdW-DF2": [0.18, 1.29, 1.3, 3.5, 5.0], "r²SCAN+rVV10": [0.05, 1.21, 2.2, 4.2, 5.6], "optB88-vdW": [0.23, 1.4, 0.1, 2.5, 4.2], "RPBE": [0.29, 1.42, 0.0, 2.4, 4.1], "bonds_at_the_saddle": "C–H 1.73 Å", "log10_prefactor": 14.8}, {"step": "CH2CHCH2* → CH2CHCH* + H*", "rev-vdW-DF2": [0.25, 1.54, -0.6, 2.0, 3.8], "r²SCAN+rVV10": [0.1, 1.57, -0.9, 1.8, 3.6], "optB88-vdW": [0.21, 1.61, -1.3, 1.4, 3.4], "RPBE": [0.17, 1.52, -0.4, 2.2, 4.0], "bonds_at_the_saddle": "C–H 1.41 Å", "log10_prefactor": 15.5}, {"step": "CH2CHCH2* → CH2CH* + CH2*", "rev-vdW-DF2": [0.81, 1.84, -5.0, -1.7, 0.7], "r²SCAN+rVV10": [0.8, 1.83, -4.9, -1.6, 0.8], "optB88-vdW": [0.77, 1.86, -5.1, -1.8, 0.6], "RPBE": [0.71, 1.95, -6.0, -2.5, 0.0], "bonds_at_the_saddle": "C–C 2.54 Å", "log10_prefactor": 14.6}], "(Cp)*": [{"step": "(Cp)* → cyclo[CCHCHCHCH]* + H*", "values": "as above"}, {"step": "(Cp)* → CHCHCHCHCH*", "rev-vdW-DF2": [0.44, 1.66, -4.8, -1.9, 0.2], "r²SCAN+rVV10": [0.29, 1.63, -4.4, -1.5, 0.5], "optB88-vdW": [0.39, 1.69, -5.1, -2.1, 0.0], "RPBE": [0.52, 1.88, -7.1, -3.8, -1.4], "bonds_at_the_saddle": "C–C 2.45 Å", "log10_prefactor": 12.8}]}, "the_precursor_alone": {"about": "One dose and purge of the precursor on the clean face at 400 °C, in rev-vdW-DF2's simulation.", "gases_given_off_less_taken_up_per_nm2": {"Ni(CH2CHCH2)Cp(g)": -6.8, "CH3CHCH2(g)": 4.4, "CH2CCH2(g)": 2.3, "CpH(g)": 2.1}, "left_on_each_nm2": {"cyclo[CCHCHCHCH]*": 3.8, "cyclo[CH(Si)CHCHCHCH]*": 0.92, "CHCHCH*": 0.14}, "one_of_its_routes": "1/3 NiSi2(s) + Ni(CH2CHCH2)Cp(g) → 2/3 Ni2Si(s) + cyclo[CCHCHCHCH]* + CH3CHCH2(g)", "steps": [{"step": "Ni(CH2CHCH2)Cp(g) → Ni(CH2CHCH2)(Cp)*", "values": "as above"}, {"step": "Ni(CH2CHCH2)(Cp)* → Ni(Cp)* + CH2CHCH2*", "values": "as above"}, {"step": "Ni(Cp)* → Ni* + (Cp)*", "values": "as above"}, {"step": "(Cp)* → cyclo[CCHCHCHCH]* + H*", "values": "as above"}, {"step": "CH2CHCH2* + H* → CH3CHCH2*", "values": "as above"}, {"step": "CH3CHCH2* → CH3CHCH2(g)", "values": "as above"}, {"step": "Ni* → Ni(s)", "values": "as above"}, {"step": "2/3 NiSi2(s) → 1/3 Ni2Si(s) + Si*", "times": "2", "reaction_energy_eV": {"rev-vdW-DF2": 0.22, "r²SCAN+rVV10": 0.38, "optB88-vdW": 0.13, "RPBE": 0.14}}, {"step": "1/2 Ni(s) + Si* → 1/2 NiSi2(s)", "times": "2", "reaction_energy_eV": {"rev-vdW-DF2": -0.59, "r²SCAN+rVV10": -0.73, "optB88-vdW": -0.47, "RPBE": -0.49}}]}, "by_thermodynamics": {"about": "Each reactant's most favourable overall reaction by itself or with the film, whatever its rate, among the calculated solids and this network's gases, by rev-vdW-DF2's free energy at 300 °C.", "Ni(CH2CHCH2)Cp": {"reaction": "9 NiSi2(s) + Ni(CH2CHCH2)Cp(g) → 10 NiSi(s) + 8 SiC(s) + 5 H2(g)", "electronic energy, and free energy at 200, 300 and 400 °C with each gas at 1 bar, in eV": {"rev-vdW-DF2": [-7.08, -9.55, -9.84, -10.15], "r²SCAN+rVV10": [-6.74, -9.21, -9.51, -9.82], "optB88-vdW": [-7.92, -10.39, -10.69, -10.99], "RPBE": [-3.96, -6.43, -6.72, -7.03]}, "agreement": "The functionals agree on the sign at 300 °C, where they differ by up to 3.97 eV, or 43% of its mean size."}, "SiCl4": "none", "H2": "none"}, "decomposition_in_the_gas": {"method": "Single points in Gaussian bases in our DFT code, on PBE0-D3(BJ) structures, for the single steps that a search with the learned potential OrbMol-v2 found likeliest. Saddles have transition-state theory's rates, and bonds that break without one a ceiling, from rejoining at every collision. The rates are for 10 Pa of the vapour in 100 Pa of N2, and are forward ones alone, so less is lost where the products rejoin. Surfaces, chains and routes of several steps aren't counted, and can be far faster. Against 5 measured rates of silanes' and aluminium alkyls' eliminations at high pressure, the rates were off by a mean factor of 18.1 in ωB97M-V, 19.8 in PBE0-D3(BJ) and 86.0 in r²SCAN-D4. As free-energy barriers, in ωB97M-V, 8 differences between them of over 0.2 eV (0.68 on average) were 29% off, and 100% had the right sign. So ωB97M-V missed our pass mark (tenfold, with differences under 50% off and 85% right in sign). No transition metal's rate was checked, nor the slowing at low pressure. These rates aren't in the simulation.", "Ni(CH2CHCH2)Cp": {"fastest_at_400_°C": "Ni(CH2CHCH2)Cp → NiHCp + CH2CCH2", "doubts": ["Some of these results are doubtful; see the notes after them."], "log10 of a ceiling on the calculated channels' forward rate per second at 200, 300 and 400 °C": {"ωB97M-V": [-7.3, -2.6, 0.7], "PBE0-D3(BJ)": [-8.6, -3.6, -0.2], "r²SCAN-D4": [-12.4, -6.8, -2.9], "ωB97M(2)": [-23.1, -15.6, -10.4], "CCSD(T)": [-15.0, -8.9, -4.7]}, "notes_on_the_results": {"doubts": ["The fastest channel, Ni(CH2CHCH2)Cp → NiHCp + CH2CCH2, needs a change of spin, so its real rate may be lower by many powers of ten.", "ωB97M-V's energy of Ni(CH2CHCH2)Cp → NiHCp + CH2CCH2 is 70 kJ/mol below CCSD(T)'s 337 (both electronic), so the main value is unsure.", "The energy of Ni(CH2CHCH2)Cp → NiHCp + CH2CCH2 by ωB97M(2) lies 97 kJ/mol outside the other functionals' 267 to 313 (all electronic). Either side may be wrong."]}}, "SiCl4": {"fastest_at_400_°C": "SiCl4 → SiCl3 + Cl", "log10 of a ceiling on the calculated channels' forward rate per second at 200, 300 and 400 °C": {"ωB97M-V": [-33.7, -25.2, -19.3], "PBE0-D3(BJ)": [-31.8, -23.6, -18.0], "r²SCAN-D4": [-31.6, -23.5, -17.9], "ωB97M(2)": [-33.3, -24.9, -19.1], "CCSD(T)": [-32.7, -24.4, -18.6]}}, "H2": {"fastest_at_400_°C": "H2 → 2 H", "log10 of a ceiling on the calculated channels' forward rate per second at 200, 300 and 400 °C": {"ωB97M-V": [-39.8, -31.6, -25.8], "PBE0-D3(BJ)": [-38.0, -30.1, -24.5], "r²SCAN-D4": [-39.4, -31.3, -25.6], "ωB97M(2)": [-39.8, -31.6, -25.8], "CCSD(T)": [-40.2, -31.9, -26.1]}}}}, "simulated_growth": {"about": "Simulated every 25 °C. Growth is the metal's atoms a nm² in the last cycle, and counts from 0.15. It's unlimited, as in chemical vapour deposition, if it's over 30 or if a dose of the precursor by itself still deposits over a quarter as much after 200 to 1,900 s of it, on the shared steps, which lack any traps or routes that this cycle's add. That deposit may then still be changing, by tenfold or more. What one reactant deposits otherwise is named at about that share, and etching is a net loss of the metal. Such rates assume an endless supply of gas. Self-limited growth needn't be saturated, since the cycle may clear the residues that stop a reactant by itself. A window is where growth is self-limited, the metal's share of the deposit is within 9 at.% of the film's, the precursor doesn't go on depositing with its residues, and no foreign solid is named. One is named only if it's favoured at the end of every dose (in unlimited growth, of the precursor's), among the elements and the incomplete set of compounds, nearly all binary, that were calculated. The face also has to hold over one atom a nm² of each of its foreign elements, even if only in whole ligands, so a solid may be favoured within a window too. Of several, the one that gains most for each of its atoms is named, though another may be more stable. Where the cycles swing, and no solid passes that test in all of them, one that passes it in over half of them is named. All four functionals put every checked deposition from a halide, a carbonyl or RuO4 too far uphill, by about half of its enthalpy's mean size, so a lack of growth, or etching, may be false even where they agree.", "doubt": "Any metal from the precursor by itself grows at this compound face's rates, though it would soon cover the face, so such growth may be false. The precursor's carbon has no sink in the model's main runs, so any that stays shuts the face, and limits the growth by assumption. A lack of deposition by the precursor alone, or a window's upper end, is therefore no sign that it's stable. In the other limit, if its carbon can also become graphite with no barrier, which may be too easy, the precursor alone first goes on depositing at 550 °C in rev-vdW-DF2. Only bare C atoms and chains become graphite, so any other fragments can jam the face, and delay that by over 100 K. Near or below the simulated amounts of Ni*, DFT's layers rebuild the face or react, so their saturation is unsure, and a real face may go on reacting.", "rev-vdW-DF2": {"outcomes": {"50 to 150 °C": "no growth of NiSi2", "175 to 300 °C": "no growth of NiSi2, with solid C favoured", "325 to 475 °C": "self-limited growth, off the film's composition, with solid C favoured", "500 °C": "self-limited growth, off the film's composition, with solid C favoured; a dose converts or removes nearly all of the main solid within reach, so the amounts may depend on that assumed depth", "525 to 575 °C": "self-limited growth, off the film's composition, with solid C favoured", "600 to 650 °C": "self-limited growth, off the film's composition"}, "°C": [100, 150, 200, 250, 300, 350, 400], "Ni in a cycle": [0.011, 0, 0.026, 0.011, 0.11, 0.46, 1.5], "Si in a cycle": [0, 0, 0.013, 0, 0.037, 0.18, 0.56], "Ni from the precursor alone, with no sink for its carbon": [0, 0.019, 0, 0, 0, 0, 0], "Ni from the precursor alone, if its residues can form solids, and its carbon graphite, with no barrier": [0, 0.019, 0, 0, 0, 0, 0], "still_changing_in_the_last_cycle": "225 and 300 °C", "earlier_cycles_that_did_grow_where_the_last_doesn't,_if_ten_or_more": {"250 °C": 24, "275 °C": 18, "300 °C": 16}, "C left in broken ligands by its first dose": [9.6, 5.9, 20, 34, 30, 26, 24], "at_300_°C_where_the_cycles_give_no_growth": {"left_on_each_nm2": {"Ni*": 16, "Cl*": 3.2, "Ni(cyclo[CCHCHCHCH])*": 2.6, "NiCl*": 0.23}, "most_limiting_step": "Cl* + H* → HCl*, in the dose and purge of H2. Its barrier on the bare face is 1.63 eV. Made ten times faster both ways, it raises the growth a few cycles later from 0.1 to 0.31, the most of 17 tried that pile up no residue. Over the last 20 of 200 more cycles the mean growth is 0.27 with that haste, and 0.095 without."}}, "r²SCAN+rVV10": {"outcomes": {"50 to 225 °C": "no growth of NiSi2", "250 °C": "no growth of NiSi2, with solid C favoured", "275 to 650 °C": "self-limited growth, off the film's composition, with solid C favoured"}, "°C": [100, 150, 200, 250, 300, 350, 400], "Ni in a cycle": [0, 0, 0.026, 0.024, 0.27, 0.28, 0.52], "Si in a cycle": [0, 0, 0.013, 0, 0, 0.011, 0.056], "Ni from the precursor alone, with no sink for its carbon": [0.013, 0, 0, 0, 0, 0, 0], "Ni from the precursor alone, if its residues can form solids, and its carbon graphite, with no barrier": [0.013, 0, 0, 0, 0, 0, 0], "still_changing_in_the_last_cycle": "250 to 275 and 600 °C", "earlier_cycles_that_did_grow_where_the_last_doesn't,_if_ten_or_more": {"250 °C": 41}, "C left in broken ligands by its first dose": [9.7, 14, 30, 32, 30, 28, 26], "at_250_°C_where_the_cycles_give_no_growth": {"left_on_each_nm2": {"Ni*": 5.3, "Cl*": 2.8, "Ni(cyclo[CCHCHCHCH])*": 2.5, "cyclo[CCHCHCHCH]*": 0.27}, "most_limiting_step": "H2* → 2 H*, in the dose and purge of H2. Its barrier on the bare face is 0.79 eV. Made ten times faster both ways, it raises the growth a few cycles later from 0.027 to 0.1, the most of 12 tried that pile up no residue. Over the last 20 of 200 more cycles the mean growth is 0.23 with that haste, and 0.14 without."}}, "optB88-vdW": {"outcomes": {"50 to 125 °C": "no growth of NiSi2", "150 to 300 °C": "no growth of NiSi2, with solid C favoured", "325 to 575 °C": "self-limited growth, off the film's composition, with solid C favoured", "600 to 650 °C": "self-limited growth, off the film's composition"}, "°C": [100, 150, 200, 250, 300, 350, 400], "Ni in a cycle": [0, 0.013, 0.021, 0.022, 0.071, 0.42, 1.6], "Si in a cycle": [0, 0, 0.0096, 0.0056, 0.024, 0.1, 0.38], "Ni from the precursor alone, with no sink for its carbon": [0.006, 0.017, 0.0057, 0, 0, 0.0055, 0.0097], "Ni from the precursor alone, if its residues can form solids, and its carbon graphite, with no barrier": [0.006, 0.017, 0.0057, 0, 0, 0.0055, 0.0097], "still_changing_in_the_last_cycle": "125 to 150, 225, 275 to 300 and 475 °C", "earlier_cycles_that_did_grow_where_the_last_doesn't,_if_ten_or_more": {"175 °C": 12, "250 °C": 21, "275 °C": 23, "300 °C": 14}, "C left in broken ligands by its first dose": [9.7, 8.8, 4.6, 24, 34, 31, 28], "at_300_°C_where_the_cycles_give_no_growth": {"left_on_each_nm2": {"Ni*": 16, "Cl*": 3.5, "Ni(cyclo[CCHCHCHCH])*": 3.4, "NiCl*": 2.1}, "most_limiting_step": "Cl* + H* → HCl*, in the dose and purge of H2. Its barrier on the bare face is 1.69 eV. Made ten times faster both ways, it raises the growth a few cycles later from 0.071 to 0.16, the most of 14 tried that pile up no residue. Over the last 20 of 200 more cycles the mean growth is 0.23 with that haste, and 0.064 without."}}, "RPBE": {"outcomes": {"50 to 125 °C": "no growth of NiSi2", "150 to 550 °C": "no growth of NiSi2, with solid C favoured", "575 to 650 °C": "self-limited growth, off the film's composition, with solid C favoured"}, "°C": [100, 150, 200, 250, 300, 350, 400], "Ni in a cycle": [0, 0, 0.0062, 0.0066, 0.013, 0.072, 0.008], "Si in a cycle": [0, 0, 0, 0, 0, 0, 0], "Ni from the precursor alone, with no sink for its carbon": [-0.012, -0.014, -0.011, 0.0073, 0, 0, 0], "Ni from the precursor alone, if its residues can form solids, and its carbon graphite, with no barrier": [-0.012, -0.014, -0.011, 0.0073, 0, 0, 0], "still_changing_in_the_last_cycle": "325 to 375 and 425 °C", "earlier_cycles_that_did_grow_where_the_last_doesn't,_if_ten_or_more": {"400 °C": 43}, "C left in broken ligands by its first dose": [2.8, 2.3, 0.52, 2.4, 5.5, 7.0, 7.5], "at_400_°C_where_the_cycles_give_no_growth": {"left_on_each_nm2": {"Ni*": 12, "Ni(cyclo[CCHCHCHCH])*": 2.5}, "most_limiting_step": "(Cp)* + H* → CpH*, in the dose and purge of H2. Its barrier on the bare face is 0.92 eV. Made ten times faster both ways, it raises the growth a few cycles later from 0.0082 to 0.025, the most of 11 tried that pile up no residue. Over the last 20 of 200 more cycles the mean growth is 0.027 with that haste, and 0.011 without."}}, "rev-vdW-DF2, if every adsorbate crowds every other": {"50 to 150 °C": "no growth of NiSi2", "175 to 525 °C": "no growth of NiSi2, with solid C favoured", "550 °C": "unlimited growth, off the film's composition, with solid C favoured; the precursor by itself deposits more if its residues can form Ni3C (which is unstable to its elements at 300 °C, and so stands for an impure film)", "575 to 650 °C": "unlimited growth, off the film's composition, with solid C favoured"}, "rev-vdW-DF2, if a metal atom can join or leave the film with one halogen, as at a kink": {"50 to 150 °C": "no growth of NiSi2", "175 to 300 °C": "no growth of NiSi2, with solid C favoured", "325 to 475 °C": "self-limited growth, off the film's composition, with solid C favoured", "500 °C": "self-limited growth, off the film's composition, with solid C favoured; a dose converts or removes nearly all of the main solid within reach, so the amounts may depend on that assumed depth", "525 to 575 °C": "self-limited growth, off the film's composition, with solid C favoured", "600 to 650 °C": "self-limited growth, off the film's composition"}}, "one_simulated_cycle": {"about": "Cycle 100 of rev-vdW-DF2's simulation at 375 °C, on each nm². Only the largest amounts are given.", "doses": [{"dose": "Ni(CH2CHCH2)Cp", "gases_given_off_less_taken_up": {"Ni(CH2CHCH2)Cp(g)": -0.89, "CH3CHCH2(g)": 0.52, "CH2CCH2(g)": 0.37, "CpH(g)": 0.37, "HCl(g)": 0.013}, "left_after_its_purge": {"Ni*": 16, "Ni(cyclo[CCHCHCHCH])*": 2.8, "Cl*": 1.7, "NiCl*": 0.51, "CHCHC*": 0.064, "cyclo[CCHCHCHCH]*": 0.056}, "change_in_solids": {"Ni3Si(s)": 0.44, "Ni2Si(s)": -0.043, "Ni31Si12(s)": -0.033}}, {"dose": "SiCl4", "gases_given_off_less_taken_up": {"SiCl4(g)": -0.34}, "left_after_its_purge": {"Ni*": 16, "Cl*": 3.3, "Ni(cyclo[CCHCHCHCH])*": 2.6, "NiCl*": 0.31, "cyclo[CCHCHCHCH]*": 0.24, "CHCHC*": 0.064}, "change_in_solids": {"Ni3Si(s)": -0.62, "Ni2Si(s)": 0.35, "Ni31Si12(s)": 0.051}}, {"dose": "H2", "gases_given_off_less_taken_up": {"HCl(g)": 1.4, "H2(g)": -1.2, "CpH(g)": 0.53}, "left_after_its_purge": {"Ni*": 16, "Ni(cyclo[CCHCHCHCH])*": 2.3, "Cl*": 1.9, "NiCl*": 0.32, "CHCHC*": 0.064}, "change_in_solids": {"Ni2Si(s)": -0.3, "Ni3Si(s)": 0.21}}]}, "simulated_window_up_to_400_°C": {"rev-vdW-DF2": "none", "r²SCAN+rVV10": "none", "optB88-vdW": "none", "RPBE": "none", "agreement": "No functional has one.", "rev-vdW-DF2, if every adsorbate crowds every other": "none", "rev-vdW-DF2, if a metal atom can join or leave the film with one halogen, as at a kink": "none", "self-limited growth, without the window's other conditions": {"rev-vdW-DF2": "325 to 400 °C", "r²SCAN+rVV10": "275 to 400 °C", "optB88-vdW": "325 to 400 °C", "RPBE": "none"}}}